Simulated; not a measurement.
{"formula": "Hf2Ir3Sn2", "space_group": "R3m", "property": "plasma frequency and Fermi velocity", "method": {"name": "r²SCAN", "program": "The DFT code and BoltzTraP2 26.3.1", "known_error": "In our tests on 28 metals, its plasma frequencies missed the measured ones by 13% in the median and were mostly too high, most of all in the magnets Fe and FeSn, at 1.7 and 2.6 times the measured."}, "notes": ["BoltzTraP2 interpolated the bands from 396 irreducible k-points. The sums over the Fermi surface are at 300 K, without spin–orbit coupling. The plasma frequency is Drude's, unscreened. All electrons are taken to have one mean free path λ, which isn't calculated. Correlations that make electrons heavier are left out.", "These are the figures of the magnetic order that is given, and can change much with that order.", "The remaining notes are on the crystal's structure and ground state.", "The magnetic orders were compared without spin–orbit coupling, which is strong on Ir, and can change which is lowest."], "caution": "The crystal's structure or ground state is in some doubt; see the notes after the results.", "values": {"plasma_frequency_eV": 1.96, "rms_fermi_velocity_1e5_m_per_s": 2.38, "resistivity_times_mean_free_path_1e-16_ohm_m2": 32.8, "lowest_plasma_frequency_eV": 1.85, "highest_plasma_frequency_eV": 2.01, "resistivity_times_mean_free_path_along_best_axis_1e-16_ohm_m2": 31.8, "resistivity_times_mean_free_path_along_worst_axis_1e-16_ohm_m2": 35.0, "spin_polarisation_of_current_percent": 96}, "structure": {"cell": {"a": 4.527, "c": 22.179}, "sites": [["Hf", "3a", 0, 0, 0], ["Hf", "3a", 0, 0, 0.4935], ["Ir", "3a", 0, 0, 0.1225], ["Ir", "3a", 0, 0, 0.6214], ["Ir", "3a", 0, 0, 0.8727], ["Sn", "3a", 0, 0, 0.2513], ["Sn", "3a", 0, 0, 0.744]], "relaxed_in": "r²SCAN", "starting_structure": "a calculated one, made by putting other elements into a structure from the Materials Project or the Crystallography Open Database and relaxing it with the learned potential PET-OMat"}, "ground_state": {"method": "r²SCAN", "program": "dft", "energy_above_hull_meV_per_atom": 77, "magnetic_order": "ferromagnetic"}, "notes_on_the_results": {"notes": ["The plasma frequency is 2.01 eV in the ab plane and 1.85 along c, with a root mean square of 1.96.", "The resistivity times λ is 31.8 × 10⁻¹⁶ Ω m² in the ab plane and 35.0 along c, with a harmonic mean of 32.8.", "The mean plasma frequency is 1.94 eV for the majority spin and 0.28 eV for the minority spin, which add in squares. In these sums the two spins have 0.45 and 0.04 states per eV and atom, with root-mean-square velocities of 2.45 and 1.22 × 10⁵ m/s. With one relaxation time, the current's spin polarisation is 96%, in favour of the majority spin.", "The remaining notes are on the crystal's structure and ground state.", "DFT often gives a metal weak moments that the real one lacks, so this one's may not be real."]}, "run_times": {"this_property": ["r²SCAN single point with band energies, 5 runs (7 atoms, 864 k-points, spin-polarised): from 24 s (bands at 58 k-points) to 45 s (bands at 396 k-points) on 16 vCPUs (AMD EPYC), summing to 3.0 min.", "BoltzTraP2, band interpolation and Boltzmann transport, 3 runs (7 atoms, 5 bands): from 3 s (58 irreducible k-points) to 4 s (396 irreducible k-points) on 4 vCPUs (AMD EPYC), summing to 11 s.", "Together these used 48 vCPU-minutes."]}}